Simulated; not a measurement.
{"formula": "CdSnAsP", "space_group": "Cc", "property": "quasiparticle band gap", "method": {"name": "G₀W₀ from r²SCAN, without phonons or spin–orbit coupling, but for the values that name the coupling", "program": "dft", "known_error": "In our tests on 16 semiconductors with heavy atoms, none an oxide, G₀W₀ from r²SCAN missed the measured band gap by 0.2 eV on average without spin–orbit coupling, and by 0.13 with it."}, "notes": ["For the gap with spin–orbit coupling, each band edge is moved as the coupling moves it in r²SCAN.", "The DFT code gives the quasiparticle levels, and our own scripts extrapolate them in plane waves and k-points and interpolate them onto a denser mesh of k-points."], "structure": {"cell": {"a": 8.501, "b": 8.502, "c": 7.228, "beta": 125.65}, "sites": [["Cd", "4a", 0, 0.1354, 0], ["Sn", "4a", 0.0113, 0.3777, 0.5008], ["As", "4a", 0.1341, 0.1243, 0.7497], ["P", "4a", 0.1296, 0.3808, 0.2514]], "relaxed_in": "r²SCAN+rVV10", "starting_structure": "a calculated one from the Open Quantum Materials Database"}, "values": {"band_gap_eV": 0.64, "gap_type": "direct", "valence_top_at": "Γ", "conduction_bottom_at": "Γ", "least_direct_gap_eV": 0.64, "numerical_error_eV": 0.06, "quasiparticle_weight_at_valence_top": 0.73, "quasiparticle_weight_at_conduction_bottom": 0.75, "gap_between_the_same_states_in_r²SCAN_eV": 0.4, "gap_between_the_same_states_with_bare_exchange_eV": 5.1, "band_gap_with_spin_orbit_eV": 0.61, "least_direct_gap_with_spin_orbit_eV": 0.61}, "ground_state": {"method": "r²SCAN+rVV10", "program": "dft", "energy_above_hull_meV_per_atom": 2, "band_gap_eV": 0.38, "band_gap_with_spin_orbit_eV": 0.35, "magnetic_order": "none"}, "notes_on_the_results": {"notes": ["G₀W₀ starts from r²SCAN without rVV10, whose gap on this structure is 0.40 eV.", "On 60 k-points, with the screening and the empty bands cut off at 100 eV, G₀W₀'s gap is an unconverged 0.64 eV. Extrapolating the mesh, from 27 and 60 points, changes that by +0.04 eV. Extrapolating the basis, by runs with harder PAW files and cutoffs of up to 260 eV on a coarser mesh, and by a remainder that is fitted to higher cutoffs in small cells, changes it by −0.04 eV. The numerical error is about ±0.06 eV, mostly from the basis."]}, "run_times": {"this_property": ["G₀W₀@r²SCAN quasiparticle energies with their ground state, 3 runs (8 atoms): from 17 s (3×3×3 k-mesh, 536 bands, 100 eV screening cutoff) to 48 s (60 k-points, 536 bands, 100 eV screening cutoff) on 16 vCPUs (AMD EPYC), summing to 1.9 min.", "G₀W₀@r²SCAN quasiparticle energies with their ground state, 3 runs (8 atoms, 4 k-points): from 12 s (536 bands, 100 eV screening cutoff) to 42 s (1,084 bands, 165 eV screening cutoff) on 4 vCPUs, summing to 75 s.", "r²SCAN+rVV10 single point with band energies, 2 runs (8 atoms, 5×5×5 k-mesh): 16 s (bands at 1 k-point) and 18 s (bands at 24 k-points) on 4 vCPUs.", "r²SCAN single point, 2 runs (8 atoms): 7 s (48 k-points) and 16 s (180 k-points) on 4 vCPUs (AMD EPYC).", "r²SCAN single point with band energies (8 atoms, 5×5×5 k-mesh, bands at 172 k-points): 17 s on 16 vCPUs (AMD EPYC).", "r²SCAN single point with band energies (8 atoms, 5×5×5 k-mesh, bands at 5 k-points): 12 s on 4 vCPUs (AMD EPYC).", "r²SCAN+SOC single point with band energies (8 atoms, 75 k-points, with a search for the band edges over many further k-points): 17 s on 16 vCPUs (AMD EPYC).", "r²SCAN single point with band energies (8 atoms, 5×5×5 k-mesh, bands at 1 k-point): 16 s on 4 vCPUs (AMD EPYC).", "Together these used 49 vCPU-minutes."]}}